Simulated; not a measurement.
{"formula": "Sr2LaWO6", "space_group": "C2/m", "property": "relaxed structure and formation energy", "method": {"name": "r²SCAN+U (U = 3 eV on W)", "program": "dft", "known_error": "On oxides and halides with a U in our tests, it missed measured formation enthalpies by 0.03 eV per atom and volumes by 1% on average. Its competing phases and elements may have used any of our builds. Put on one zero, their energies agreed within 0.13 meV per atom in nine of ten, but about one magnetic run in fifty ended in another state."}, "notes": ["A learned potential took the relaxation's first steps, and DFT finished it. No distortion of lower symmetry was looked for, except any that an order of spins or orbitals brings, so the crystal may be unstable against one.", "The values with spin–orbit coupling rest on a further run, with no atom moved and the spins started along c. All the others leave it out.", "The hull is built from a list of measured and predicted phases of these elements, in the same method. Most of those were relaxed by a learned potential and then loosely by DFT, which in a few left the potential's cell as it was.", "The energies of the metals with a U, and of O₂, F₂ and Cl₂, each have a shift that is fitted to measured formation enthalpies.", "A label such as O1 counts that element's sites, in the structure's order.", "The formation energy is relative to fcc Sr (ferromagnetic in r²SCAN, unlike the real metal; the moments lower that metal by about 8 meV per Sr atom), double hcp La, W's fitted energy and O₂'s fitted energy.", "Our list of phases has no other structure of this formula, so none was compared.", "Its gap is called direct or indirect in the zone of the magnetic cell, which is twice as large as the crystal's primitive cell and folds its bands.", "The formation energy isn't corrected for spin–orbit coupling.", "The gap in r²SCAN+U may be too narrow, but a U on Mo or W can also open a gap in a crystal that is really a metal.", "The magnetic orders were compared without spin–orbit coupling, which is strong on W, and can change which is lowest.", "r²SCAN+U can choose the wrong magnetic order, or give one to a crystal that really has none.", "A U can give moments to a compound with one d electron that really has none, as it does the metal SrVO₃, and VO₂, whose ions really pair."], "caution": "Some of these results are doubtful; see the notes after them.", "structure": {"cell": {"a": 10.15, "b": 6.001, "c": 6.016, "beta": 124.55}, "sites": [["Sr", "4i", 0.2452, 0, 0.7204], ["La", "2a", 0, 0, 0], ["W", "2d", 0, 0.5, 0.5], ["O", "4i", 0.2845, 0, 0.1788], ["O", "8j", 0.0619, 0.2648, 0.3347]], "relaxed_in": "r²SCAN+U (U = 3 eV on W)", "before_relaxation": {"source": "a calculated one from the Alexandria database", "space_group": "C2/m", "cell": {"a": 10.285, "b": 6.068, "c": 6.058, "beta": 124.59}, "sites": [["Sr", "4i", 0.2461, 0, 0.7206], ["La", "2a", 0, 0, 0], ["W", "2d", 0, 0.5, 0.5], ["O", "4i", 0.2817, 0, 0.1752], ["O", "8j", 0.0622, 0.2637, 0.3331]]}}, "values": {"formation_energy_eV_per_atom": -3.041, "energy_above_hull_meV_per_atom": 79, "band_gap_eV": 1.47, "gap_is_direct": false, "least_direct_gap_eV": 1.54, "density_g_per_cm3": 6.54, "volume_Å3_per_atom": 15.09, "magnetic_order": "antiferromagnetic", "kind_of_order_is_decided_in_this_method": true, "net_moment_μB_per_formula_unit": 0.0, "band_gap_with_spin_orbit_eV": 1.46, "dimensions_of_bonding": 3, "is_polar": false, "nearest_neighbours_Å": {"W–O": 1.93, "La–O": 2.35, "Sr–O": 2.54}, "neighbours": {"Sr": "7 O (5 at 2.54 to 2.58 and 2 at 3.11 Å) [2 more O at 3.34 Å]", "La": "6 O (4 at 2.35 and 2 at 2.44 Å) [LaO₆ octahedron, angles 85 to 95°]", "W": "6 O (2 at 1.93 and 4 at 2.02 Å) [WO₆ octahedron]", "O1": "1 W at 1.93 Å, 1 La at 2.44 Å and 3 Sr (1 at 2.55 and 2 at 3.11 Å)", "O2": "1 W at 2.02 Å, 1 La at 2.35 Å and 2 Sr at 2.54 and 2.58 Å"}, "shortest_distances_of_other_pairs_Å": {"Sr–W": 3.51, "Sr–La": 3.57}, "lowest_mixture_of_other_formulas": [{"formula": "Sr3WO6", "space_group": "Cc", "share_of_atoms": 0.583, "formation_energy_eV_per_atom": -2.989, "structure_is_from": "the Materials Project"}, {"formula": "SrLa2WO7", "space_group": "P2_1/c", "share_of_atoms": 0.275, "formation_energy_eV_per_atom": -3.29, "structure_is_from": "the Materials Project"}, {"formula": "La2O3", "space_group": "P-3m1", "share_of_atoms": 0.125, "formation_energy_eV_per_atom": -3.771, "structure_is_from": "the Materials Project"}, {"formula": "W", "share_of_atoms": 0.017}], "energy_above_that_mixture_meV_per_atom": 79}, "notes_on_the_results": {"notes": ["Through its 7 O, Sr shares edges with 4 Sr, 3 La and 3 W, and corners with 2 Sr, 1 La and 1 W. Through its 6 O, La shares edges with 6 Sr, and corners with 2 Sr and 6 W. Through its 6 O, W shares edges with 6 Sr, and corners with 2 Sr and 6 La.", "The lowest calculated mixture of competing phases rests on the fitted energy of W, with which that metal's compounds are usually off by 0.1 eV for each of its atoms, and seldom by over 0.3. Alloys and other metal-rich compounds of W are left out in r²SCAN+U, and one of them might lower the mixture.", "Occupations of the d shells' natural orbitals, out of 1 for each spin, with U = 3 eV on W: W, majority 0.97, 0.39, 0.36, 0.29 × 2 and minority 0.37, 0.36, 0.26 × 2, 0.21.", "The electrons with a U may settle in several states, and this is the lowest that a search found in this cell."]}, "run_times": {"relaxation_and_ground_state": ["The learned potential PET-MAD, first guess at the structure, which DFT may not use (10 atoms): 16 s on 4 vCPUs (AMD EPYC).", "r²SCAN+U single point, 13 runs: from 6 s (10 atoms, 48 k-points, light settings) to 17 s (10 atoms, 4×4×4 k-mesh, spin-polarised) on 4 vCPUs (AMD EPYC), summing to 2.7 min.", "r²SCAN+U single point, 3 runs (spin-polarised): from 13 s (10 atoms, 252 k-points) to 23 s (20 atoms, 126 k-points) on 16 vCPUs (AMD EPYC), summing to 52 s.", "r²SCAN+U search for the lowest filling of the orbitals, 2 runs (spin-polarised, light settings): 20 s (20 atoms, 8 k-points) and 74 s (10 atoms, 16 k-points) on 4 vCPUs (AMD EPYC).", "r²SCAN+U relaxation (10 atoms, 5×5×5 k-mesh, spin-polarised, 8 steps): 30 s on 16 vCPUs (AMD EPYC).", "r²SCAN+U single point with band energies, 3 runs (20 atoms, spin-polarised): from 11 s (24 k-points, bands at 13 k-points) to 42 s (126 k-points, bands at 131 k-points) on 16 vCPUs (AMD EPYC), summing to 80 s.", "r²SCAN+U+SOC single point with band energies (20 atoms, 24 k-points, bands at 13 k-points): 30 s on 16 vCPUs (AMD EPYC).", "Together these used 69 vCPU-minutes."]}}